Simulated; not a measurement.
{"formula": "Li2MnO3", "space_group": "C2/m", "property": "effective masses", "method": {"name": "r²SCAN+U without spin–orbit coupling or phonons, as the bare bands' conductivity masses, averaged over each edge's carriers at 300 K", "program": "The DFT code and BoltzTraP2 26.3.1"}, "notes": ["A carrier's mass is the harmonic mean over directions.", "The distance to the next band is the least at one k-point, among the states within 0.1 eV of the edge.", "The moments are held in their order, which a real crystal may have lost at 300 K. Another order, even of nearly the same energy, can halve or double a heavy mass.", "Values are capped at 50 mₑ. A heavier mass is only rough, and the interpolation's noise can make it far too light.", "These masses can depend strongly on the U, and with the same U two codes differed by a quarter in one of our tests. Real carriers in such a crystal may hop as small polarons, which are left out.", "The remaining notes are on the crystal's structure and ground state.", "In our tests on oxides, the gap in r²SCAN with a U missed measured ones by 0.5 eV on average, and was about as often too wide as too narrow.", "r²SCAN+U can choose the wrong magnetic order, or give one to a crystal that really has none."], "caution": "Some of these results are doubtful; see the notes after them.", "structure": {"cell": {"a": 4.919, "b": 8.507, "c": 5, "beta": 109.42}, "sites": [["Li", "2a", 0, 0, 0], ["Li", "2d", 0, 0.5, 0.5], ["Li", "4g", 0, 0.3389, 0], ["Mn", "4h", 0, 0.1671, 0.5], ["O", "4i", 0.2191, 0, 0.7272], ["O", "8j", 0.2461, 0.1785, 0.2761]], "relaxed_in": "r²SCAN+U (U = 1.7 eV on Mn)", "starting_structure": "a measured one from the Crystallography Open Database"}, "values": {"electron_mass_mₑ": 8.3, "electron_masses_by_direction_mₑ": {"along b": 5.4, "at 2° from a": 6.1, "at 2° from the normal to the ab plane": "over 50"}, "electron_density_of_states_mass_mₑ": 12, "effective_density_of_conduction_states_at_300_K_per_cm3": 1e+21, "distance_to_the_next_conduction_band_of_its_spin_eV": 0.05, "hole_mass_mₑ": 15, "hole_masses_by_direction_mₑ": {"at 2° from a": 9.7, "along b": 13, "at 2° from the normal to the ab plane": "over 50"}, "hole_density_of_states_mass_mₑ": 18, "effective_density_of_valence_states_at_300_K_per_cm3": 1.9e+21, "distance_to_the_next_valence_band_of_its_spin_eV": 0.0}, "ground_state": {"method": "r²SCAN+U", "program": "dft", "energy_above_hull_meV_per_atom": 0, "magnetic_order": "antiferromagnetic", "kind_of_order_is_decided_in_this_method": false}, "notes_on_the_results": {"notes": ["Electrons: 5.42 mₑ along b, 6.09 at 2° from a and 73 at 2° from the normal to the ab plane, with a harmonic mean of 8.28. Their density-of-states mass, with all bands and valleys, is 11.9 mₑ. At the edge's own wavevector, the next band of its spin lies 0.27 eV higher. Among the states within 0.1 eV of the edge, that vertical distance falls to about 0.05 eV.", "Holes: 9.70 mₑ at 2° from a, 12.6 along b and 57 at 2° from the normal to the ab plane, with a harmonic mean of 15.0. Their density-of-states mass, with all bands and valleys, is 18.2 mₑ. At the edge's own wavevector, the next band of its spin lies 0.32 eV lower. Among the states within 0.1 eV of the edge, that vertical distance falls to zero.", "The magnetic cell is twice as large as the crystal's primitive cell. That folds the bands, so the next band can be the same one, brought from another wavevector.", "The remaining notes are on the crystal's structure and ground state.", "The magnetic order is undecided, since the lowest states are too close to rank with confidence.", "The gap depends on the order: in r²SCAN+U and on the same k-points, another state, with a net moment of 3.0 μB per formula unit, has a gap that is 0.29 eV narrower."], "on_the_method": {"known_error": "We have no test on magnets or on bands as narrow as its electrons' and holes', whose masses depend strongly on the functional and the U, and whose real carriers often hop as small polarons."}}, "run_times": {"this_property": ["r²SCAN+U single point with band energies, 6 runs (24 atoms, 256 k-points, spin-polarised): from 12 s (bands at 1 k-point) to 42 s (bands at 320 k-points) on 16 vCPUs (AMD EPYC), summing to 2.7 min.", "BoltzTraP2, band interpolation and Boltzmann transport (24 atoms, 18 bands, 421 irreducible k-points): 13 s on 4 vCPUs (Intel Xeon).", "Together these used 44 vCPU-minutes."]}}